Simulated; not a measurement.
{"formula": "Te2S3Cl", "space_group": "P-1", "property": "Bader charges", "method": {"name": "r²SCAN+rVV10, with Bader's analysis of the density", "program": "our DFT code", "known_error": "In our tests on over 100 crystals, our DFT code's and VASP's mean charges of an element differed by 0.01 e in the median, and by about 0.3 e at most, in perchlorates, where our DFT code's match a calculation with all the electrons."}, "notes": ["Sites are numbered by element in the order of the structure's list, and are given only where an element's atoms differ by 0.05 e or more.", "A Bader charge is not an oxidation state: in a salt it's usually smaller, and in an alloy it also counts how the atoms share the space.", "Our own script averages the atoms' charges, and gives any maximum of the density on a bond between two like atoms of a non-metal or metalloid to those atoms.", "The values leave out spin–orbit coupling.", "The remaining notes are on the crystal's structure and ground state.", "The gap in r²SCAN+rVV10 is typically 20 to 30% too narrow, by our tests."], "values": {"mean_charges_e": {"Te": 1.01, "S": -0.47, "Cl": -0.6}, "charges_of_unlike_sites_e": {"Te1": 1.28, "Te2": 0.74, "S1": -0.56, "S2": -0.58, "S3": -0.28}, "mean_basin_volumes_Å3": {"Te": 26.2, "S": 27.0, "Cl": 28.5}}, "structure": {"cell": {"a": 6.224, "b": 6.98, "c": 8.363, "alpha": 95.57, "beta": 109.83, "gamma": 103.47}, "sites": [["Te", "2i", 0.0606, 0.0841, 0.2219], ["Te", "2i", 0.2865, 0.6575, 0.2242], ["S", "2i", 0.0743, 0.6062, 0.8192], ["S", "2i", 0.2779, 0.1353, 0.0229], ["S", "2i", 0.434, 0.6183, 0.5299], ["Cl", "2i", 0.2823, -0.0038, 0.6365]], "relaxed_in": "r²SCAN+rVV10", "starting_structure": "a calculated one from the Alexandria database"}, "ground_state": {"method": "r²SCAN+rVV10", "program": "our DFT code", "energy_above_hull_meV_per_atom": 32, "magnetic_order": "none"}, "run_times": {"this_property": ["Our DFT code, r²SCAN+rVV10 single point with Bader charges (12 atoms, 120 k-points): 16 s on 16 vCPUs (Intel Xeon)."]}}